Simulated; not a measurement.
{"material": "amorphous Lu₀.₆Sc₀.₄O₁.₅ on 4H-SiC", "family": "amorphous insulators on GaN and silicon carbide", "design": {"channel": "4H-SiC", "host": "Lu", "guest": "Sc", "share": 0.4, "nitrogen": 0}, "what": "one periodic stack of partly crystallised Lu₀.₆Sc₀.₄O₁.₅ and 4H-SiC(0001), with two interfaces", "formula": "Lu23Sc15C120H24O69Si120", "method": "Quenched from the melt with the learned potential PET-MAD, and partly relaxed in r²SCAN with the channel's inner planes held. The barriers use this stack's line-up, HSE06 edges for the channel, and dielectric-dependent PBE0 edges for the vibrating glass. The channel is two mirrored halves, whose backs are capped with hydrogen and face each other across a gap.", "check_against_measurements": {"summary": "Barriers for holes were compared with 18 photoemission values from three groups, mostly of simple oxides on GaN. A change of insulator within one group's values was 0.63 eV off, against 1.03 eV for predicting no change, but among the metal oxides alone it was hardly better than predicting no change. Barriers for electrons failed the same check (1.6 eV off, no better than no change), and oxynitrides, the interface's own dipole and the other properties are unchecked.", "properties": {"barrier for holes": {"bar": "missed, with an error in a change of 0.63 eV, where 0.5 was allowed and predicting no change gives 1.03", "least_change_taken_as_resolved": "0.65 eV"}}, "failed": {"barrier for electrons": "an error in a change of 1.63 eV, against a bar of 0.50 and 1.60 for predicting no change"}}, "known_limit": "Against 12 measured cases on GaN and SiC, ten of this method's conduction edges were within about 0.8 eV, as often high as low. MgO's was about 3 eV too low, and that of an oxide of Al and Ti 1.5 eV too high. So a change in the barrier for electrons between insulators was no better than predicting none.", "caveats": ["By our own rule, a cell is partly crystallised if its cations' strongest Bragg peak is over half a perfect crystal's. Glassy ones have 0.15 to 0.4 of it, and some lie between.", "The hybrid's gaps of these glasses can miss those of real films by about 2 eV either way. Silica's is 9.9 eV against a measured 8.9 (Afanas'ev and Stesmans, 2000), and MgO's barriers on GaN are 2.3 eV for holes and 0.1 for electrons, against a measured 1.2 and 2.8 (Supardan and colleagues, 2019)."], "quench_ps": 13.8, "partly_crystallised": true, "strongest_bragg_peak_of_the_cations": 0.786, "barriers_ev": {"electrons": 0.332, "holes": 2.294}, "r2scan_gap_at_one_k_point_ev": 2.668, "largest_force_left_ev_angstrom": 0.102, "structure_from_learned_potential": {"lattice_angstrom": [[9.228, 5.328, 0.0], [-9.228, 5.328, 0.0], [0.0, 0.0, 44.046]], "sites_fractional": [["Si", 0.0061, 0.5041, 0.6224], ["Si", 0.1737, 0.8416, 0.6224], ["Si", 0.9977, 0.9993, 0.6235], ["Si", 0.1657, 0.3286, 0.6228], ["Si", 0.3365, 0.6726, 0.6226], ["Si", 0.3425, 0.1723, 0.6222], ["Si", 0.5001, 0.5026, 0.6234], ["Si", 0.6663, 0.8311, 0.6211], ["Si", 0.506, 0.0061, 0.6221], ["Si", 0.6744, 0.3402, 0.6225], ["Si", 0.8413, 0.6702, 0.6221], ["Si", 0.834, 0.1649, 0.6232], ["C", 0.1704, 0.6719, 0.6083], ["C", 0.3394, 0.0049, 0.6076], ["C", 0.1691, 0.1646, 0.6088], ["C", 0.3328, 0.5016, 0.6091], ["C", 0.5018, 0.8365, 0.6078], ["C", 0.506, 0.3392, 0.6083], ["C", 0.6696, 0.6656, 0.6082], ["C", 0.834, 0.0003, 0.608], ["C", 0.6717, 0.1716, 0.6083], ["C", 0.8396, 0.5034, 0.6078], ["C", 0.0045, 0.8377, 0.6082], ["C", 0.0009, 0.3331, 0.6089], ["Si", 0.1672, 0.6675, 0.5652], ["Si", 0.3342, 0.0008, 0.565], ["Si", 0.1668, 0.1659, 0.5655], ["Si", 0.3331, 0.5003, 0.5656], ["Si", 0.4999, 0.8338, 0.565], ["Si", 0.5011, 0.3346, 0.5653], ["Si", 0.667, 0.6659, 0.5652], ["Si", 0.8337, 0.0003, 0.5651], ["Si", 0.6676, 0.1676, 0.5652], ["Si", 0.8342, 0.5004, 0.565], ["Si", 0.0008, 0.8344, 0.5652], ["Si", 0.9998, 0.3331, 0.5655], ["C", 0.1667, 0.5, 0.5508], ["C", 0.3333, 0.8333, 0.5508], ["C", 0.1667, 1.0, 0.5508], ["C", 0.3333, 0.3333, 0.5508], ["C", 0.5, 0.6667, 0.5508], ["C", 0.5, 0.1667, 0.5508], ["C", 0.6667, 0.5, 0.5508], ["C", 0.8333, 0.8333, 0.5508], ["C", 0.6667, 1.0, 0.5508], ["C", 0.8333, 0.3333, 0.5508], ["C", 0.0, 0.6667, 0.5508], ["C", 0.0, 0.1667, 0.5508], ["Si", 0.1667, 0.5, 0.5078], ["Si", 0.3333, 0.8333, 0.5078], ["Si", 0.1667, 1.0, 0.5078], ["Si", 0.3333, 0.3333, 0.5078], ["Si", 0.5, 0.6667, 0.5078], ["Si", 0.5, 0.1667, 0.5078], ["Si", 0.6667, 0.5, 0.5078], ["Si", 0.8333, 0.8333, 0.5078], ["Si", 0.6667, 1.0, 0.5078], ["Si", 0.8333, 0.3333, 0.5078], ["Si", 0.0, 0.6667, 0.5078], ["Si", 0.0, 0.1667, 0.5078], ["C", 0.1667, 0.6667, 0.4935], ["C", 0.3333, 0.0, 0.4935], ["C", 0.1667, 0.1667, 0.4935], ["C", 0.3333, 0.5, 0.4935], ["C", 0.5, 0.8333, 0.4935], ["C", 0.5, 0.3333, 0.4935], ["C", 0.6667, 0.6667, 0.4935], ["C", 0.8333, 0.0, 0.4935], ["C", 0.6667, 0.1667, 0.4935], ["C", 0.8333, 0.5, 0.4935], ["C", 0.0, 0.8333, 0.4935], ["C", 0.0, 0.3333, 0.4935], ["Si", 0.1667, 0.6667, 0.4507], ["Si", 0.3333, 0.0, 0.4507], ["Si", 0.1667, 0.1667, 0.4507], ["Si", 0.3333, 0.5, 0.4507], ["Si", 0.5, 0.8333, 0.4507], ["Si", 0.5, 0.3333, 0.4507], ["Si", 0.6667, 0.6667, 0.4507], ["Si", 0.8333, 0.0, 0.4507], ["Si", 0.6667, 0.1667, 0.4507], ["Si", 0.8333, 0.5, 0.4507], ["Si", 0.0, 0.8333, 0.4507], ["Si", 0.0, 0.3333, 0.4507], ["C", 1.0, 0.5, 0.4365], ["C", 0.1667, 0.8333, 0.4365], ["C", 0.0, 0.0, 0.4365], ["C", 0.1667, 0.3333, 0.4365], ["C", 0.3333, 0.6667, 0.4365], ["C", 0.3333, 0.1667, 0.4365], ["C", 0.5, 0.5, 0.4365], ["C", 0.6667, 0.8333, 0.4365], ["C", 0.5, 1.0, 0.4365], ["C", 0.6667, 0.3333, 0.4365], ["C", 0.8333, 0.6667, 0.4365], ["C", 0.8333, 0.1667, 0.4365], ["Si", 1.0, 0.5, 0.3935], ["Si", 0.1667, 0.8333, 0.3935], ["Si", 0.0, 0.0, 0.3935], ["Si", 0.1667, 0.3333, 0.3935], ["Si", 0.3333, 0.6667, 0.3935], ["Si", 0.3333, 0.1667, 0.3935], ["Si", 0.5, 0.5, 0.3935], ["Si", 0.6667, 0.8333, 0.3935], ["Si", 0.5, 1.0, 0.3935], ["Si", 0.6667, 0.3333, 0.3935], ["Si", 0.8333, 0.6667, 0.3935], ["Si", 0.8333, 0.1667, 0.3935], ["C", 0.1667, 0.6667, 0.3792], ["C", 0.3333, 0.0, 0.3792], ["C", 0.1667, 0.1667, 0.3792], ["C", 0.3333, 0.5, 0.3792], ["C", 0.5, 0.8333, 0.3792], ["C", 0.5, 0.3333, 0.3792], ["C", 0.6667, 0.6667, 0.3792], ["C", 0.8333, 0.0, 0.3792], ["C", 0.6667, 0.1667, 0.3792], ["C", 0.8333, 0.5, 0.3792], ["C", 0.0, 0.8333, 0.3792], ["C", 0.0, 0.3333, 0.3792], ["H", 0.1667, 0.6667, 0.3549], ["H", 0.3333, 0.0, 0.3549], ["H", 0.1667, 0.1667, 0.3549], ["H", 0.3333, 0.5, 0.3549], ["H", 0.5, 0.8333, 0.3549], ["H", 0.5, 0.3333, 0.3549], ["H", 0.6667, 0.6667, 0.3549], ["H", 0.8333, 0.0, 0.3549], ["H", 0.6667, 0.1667, 0.3549], ["H", 0.8333, 0.5, 0.3549], ["H", 0.0, 0.8333, 0.3549], ["H", 0.0, 0.3333, 0.3549], ["Si", 0.9962, 0.5072, 0.0009], ["Si", 0.1661, 0.8399, 0.0005], ["Si", 0.9957, 0.0016, 0.9985], ["Si", 0.1599, 0.3348, 0.0], ["Si", 0.3262, 0.6679, 0.9997], ["Si", 0.3329, 0.1709, 0.9994], ["Si", 0.4947, 0.5011, 0.9999], ["Si", 0.6641, 0.8342, 0.9981], ["Si", 0.4988, 0.0069, 0.9987], ["Si", 0.6692, 0.3392, 0.0002], ["Si", 0.8305, 0.6694, 0.9986], ["Si", 0.8273, 0.1639, 0.0002], ["C", 0.1644, 0.6715, 0.0146], ["C", 0.333, 0.0048, 0.0142], ["C", 0.1641, 0.1688, 0.0131], ["C", 0.328, 0.5017, 0.014], ["C", 0.497, 0.8359, 0.0124], ["C", 0.4988, 0.3362, 0.0139], ["C", 0.6629, 0.6683, 0.0135], ["C", 0.8299, 0.999, 0.0139], ["C", 0.6645, 0.1689, 0.0143], ["C", 0.8318, 0.5054, 0.0149], ["C", 0.9978, 0.8366, 0.0136], ["C", 0.9943, 0.3356, 0.0139], ["Si", 0.1664, 0.6676, 0.0574], ["Si", 0.3336, 0.0011, 0.0571], ["Si", 0.1662, 0.1668, 0.0567], ["Si", 0.3325, 0.5003, 0.057], ["Si", 0.4997, 0.8339, 0.0564], ["Si", 0.4998, 0.3338, 0.0569], ["Si", 0.6662, 0.6671, 0.0566], ["Si", 0.8326, 0.9993, 0.0569], ["Si", 0.6661, 0.1668, 0.0571], ["Si", 0.833, 0.5011, 0.0573], ["Si", 0.9994, 0.8339, 0.0567], ["Si", 0.9988, 0.3336, 0.057], ["C", 0.1667, 0.5, 0.0713], ["C", 0.3333, 0.8333, 0.0713], ["C", 0.1667, 1.0, 0.0713], ["C", 0.3333, 0.3333, 0.0713], ["C", 0.5, 0.6667, 0.0713], ["C", 0.5, 0.1667, 0.0713], ["C", 0.6667, 0.5, 0.0713], ["C", 0.8333, 0.8333, 0.0713], ["C", 0.6667, 1.0, 0.0713], ["C", 0.8333, 0.3333, 0.0713], ["C", 0.0, 0.6667, 0.0713], ["C", 0.0, 0.1667, 0.0713], ["Si", 0.1667, 0.5, 0.1143], ["Si", 0.3333, 0.8333, 0.1143], ["Si", 0.1667, 1.0, 0.1143], ["Si", 0.3333, 0.3333, 0.1143], ["Si", 0.5, 0.6667, 0.1143], ["Si", 0.5, 0.1667, 0.1143], ["Si", 0.6667, 0.5, 0.1143], ["Si", 0.8333, 0.8333, 0.1143], ["Si", 0.6667, 1.0, 0.1143], ["Si", 0.8333, 0.3333, 0.1143], ["Si", 0.0, 0.6667, 0.1143], ["Si", 0.0, 0.1667, 0.1143], ["C", 0.1667, 0.6667, 0.1286], ["C", 0.3333, 0.0, 0.1286], ["C", 0.1667, 0.1667, 0.1286], ["C", 0.3333, 0.5, 0.1286], ["C", 0.5, 0.8333, 0.1286], ["C", 0.5, 0.3333, 0.1286], ["C", 0.6667, 0.6667, 0.1286], ["C", 0.8333, 0.0, 0.1286], ["C", 0.6667, 0.1667, 0.1286], ["C", 0.8333, 0.5, 0.1286], ["C", 0.0, 0.8333, 0.1286], ["C", 0.0, 0.3333, 0.1286], ["Si", 0.1667, 0.6667, 0.1715], ["Si", 0.3333, 0.0, 0.1715], ["Si", 0.1667, 0.1667, 0.1715], ["Si", 0.3333, 0.5, 0.1715], ["Si", 0.5, 0.8333, 0.1715], ["Si", 0.5, 0.3333, 0.1715], ["Si", 0.6667, 0.6667, 0.1715], ["Si", 0.8333, 0.0, 0.1715], ["Si", 0.6667, 0.1667, 0.1715], ["Si", 0.8333, 0.5, 0.1715], ["Si", 0.0, 0.8333, 0.1715], ["Si", 0.0, 0.3333, 0.1715], ["C", 1.0, 0.5, 0.1857], ["C", 0.1667, 0.8333, 0.1857], ["C", 0.0, 0.0, 0.1857], ["C", 0.1667, 0.3333, 0.1857], ["C", 0.3333, 0.6667, 0.1857], ["C", 0.3333, 0.1667, 0.1857], ["C", 0.5, 0.5, 0.1857], ["C", 0.6667, 0.8333, 0.1857], ["C", 0.5, 1.0, 0.1857], ["C", 0.6667, 0.3333, 0.1857], ["C", 0.8333, 0.6667, 0.1857], ["C", 0.8333, 0.1667, 0.1857], ["Si", 1.0, 0.5, 0.2287], ["Si", 0.1667, 0.8333, 0.2287], ["Si", 0.0, 0.0, 0.2287], ["Si", 0.1667, 0.3333, 0.2287], ["Si", 0.3333, 0.6667, 0.2287], ["Si", 0.3333, 0.1667, 0.2287], ["Si", 0.5, 0.5, 0.2287], ["Si", 0.6667, 0.8333, 0.2287], ["Si", 0.5, 1.0, 0.2287], ["Si", 0.6667, 0.3333, 0.2287], ["Si", 0.8333, 0.6667, 0.2287], ["Si", 0.8333, 0.1667, 0.2287], ["C", 0.1667, 0.6667, 0.243], ["C", 0.3333, 0.0, 0.243], ["C", 0.1667, 0.1667, 0.243], ["C", 0.3333, 0.5, 0.243], ["C", 0.5, 0.8333, 0.243], ["C", 0.5, 0.3333, 0.243], ["C", 0.6667, 0.6667, 0.243], ["C", 0.8333, 0.0, 0.243], ["C", 0.6667, 0.1667, 0.243], ["C", 0.8333, 0.5, 0.243], ["C", 0.0, 0.8333, 0.243], ["C", 0.0, 0.3333, 0.243], ["H", 0.1667, 0.6667, 0.2673], ["H", 0.3333, 0.0, 0.2673], ["H", 0.1667, 0.1667, 0.2673], ["H", 0.3333, 0.5, 0.2673], ["H", 0.5, 0.8333, 0.2673], ["H", 0.5, 0.3333, 0.2673], ["H", 0.6667, 0.6667, 0.2673], ["H", 0.8333, 0.0, 0.2673], ["H", 0.6667, 0.1667, 0.2673], ["H", 0.8333, 0.5, 0.2673], ["H", 0.0, 0.8333, 0.2673], ["H", 0.0, 0.3333, 0.2673], ["O", 0.8273, 0.1552, 0.9631], ["Sc", 0.5331, 0.1959, 0.6893], ["O", 0.8253, 0.6687, 0.9621], ["O", 0.0727, 0.8025, 0.9046], ["O", 0.1257, 0.9276, 0.8435], ["O", 0.338, 0.6744, 0.8448], ["O", 0.3097, 0.6632, 0.962], ["Sc", 0.2886, 0.9356, 0.8716], ["Lu", 0.1884, 0.1166, 0.8064], ["O", 0.6856, 0.35, 0.6602], ["Sc", 0.8048, 0.9259, 0.8119], ["Sc", 0.4206, 0.8237, 0.8092], ["Lu", 0.0965, 0.2434, 0.8784], ["O", 0.9938, 0.0035, 0.9611], ["O", 0.5793, 0.3253, 0.8338], ["O", 0.7304, 0.8733, 0.7711], ["O", 0.8883, 0.0816, 0.7266], ["O", 0.0154, 0.5111, 0.6598], ["O", 0.8552, 0.5419, 0.7917], ["O", 0.8568, 0.5187, 0.7138], ["O", 0.2373, 0.7318, 0.7202], ["Lu", 0.9281, 0.9122, 0.7452], ["O", 0.4848, 0.9739, 0.7746], ["Sc", 0.528, 0.1522, 0.8062], ["O", 0.3351, 0.1672, 0.9617], ["O", 0.4113, 0.987, 0.8343], ["O", 0.0722, 0.876, 0.7179], ["Sc", 0.9723, 0.3371, 0.9411], ["Lu", 0.0676, 0.2603, 0.7538], ["O", 0.0774, 0.4358, 0.7829], ["Lu", 0.6801, 0.5556, 0.6889], ["O", 0.6339, 0.942, 0.8997], ["Sc", 0.2171, 0.5991, 0.756], ["O", 0.5845, 0.4031, 0.9053], ["O", 0.0061, 0.5995, 0.8464], ["O", 0.3621, 0.1797, 0.6594], ["O", 0.477, 0.6448, 0.9128], ["Lu", 0.6584, 0.6029, 0.9299], ["Sc", 0.3907, 0.3309, 0.7486], ["Lu", 0.0325, 0.7481, 0.81], ["Lu", 0.6659, 0.5387, 0.8161], ["O", 0.1844, 0.8565, 0.6596], ["O", 0.6579, 0.8209, 0.6576], ["O", 0.3822, 0.51, 0.7282], ["O", 0.7353, 0.243, 0.7855], ["O", 0.2879, 0.3405, 0.9024], ["O", 0.0161, 0.0235, 0.8954], ["O", 0.3514, 0.104, 0.8979], ["Sc", 0.4416, 0.3406, 0.8709], ["O", 0.0897, 0.3981, 0.8466], ["O", 0.1288, 0.5029, 0.9126], ["Lu", 0.6826, 0.0531, 0.7507], ["O", 0.6777, 0.3443, 0.9637], ["O", 0.338, 0.6823, 0.6605], ["O", 0.0891, 0.4201, 0.7191], ["Lu", 0.9223, 0.4031, 0.8152], ["Sc", 0.3128, 0.4834, 0.9339], ["Lu", 0.7287, 0.4065, 0.7515], ["Sc", 0.1341, 0.6875, 0.9339], ["O", 0.3968, 0.65, 0.7824], ["O", 0.8577, 0.6703, 0.6591], ["O", 0.1589, 0.3122, 0.6596], ["O", 0.5, 0.0183, 0.9612], ["Sc", 0.1592, 0.5888, 0.87], ["O", 0.254, 0.2611, 0.8435], ["O", 0.9794, 0.1028, 0.7938], ["Lu", 0.1797, 0.0597, 0.6882], ["O", 0.1971, 0.1878, 0.7274], ["O", 0.479, 0.4964, 0.9628], ["O", 0.2586, 0.3246, 0.7823], ["O", 0.1719, 0.8489, 0.963], ["O", 0.7518, 0.752, 0.7163], ["Lu", 0.8275, 0.9973, 0.9247], ["O", 0.8289, 0.1528, 0.6611], ["O", 0.3731, 0.0259, 0.7101], ["O", 0.5012, 0.5349, 0.8457], ["Lu", 0.4825, 0.8398, 0.9335], ["O", 0.9983, 0.5194, 0.9635], ["Sc", 0.4055, 0.8609, 0.6908], ["Lu", 0.1568, 0.0097, 0.9315], ["O", 0.591, 0.5062, 0.7701], ["O", 0.5772, 0.8841, 0.7158], ["Lu", 0.293, 0.4695, 0.8196], ["O", 0.4922, 0.5054, 0.6609], ["Lu", 0.2694, 0.9333, 0.7528], ["Sc", 0.9489, 0.8304, 0.8745], ["O", 0.3791, 0.1564, 0.7777], ["O", 0.9182, 0.2117, 0.9058], ["Lu", 0.5658, 0.6881, 0.7478], ["O", 0.0797, 0.9185, 0.7783], ["O", 0.7587, 0.7664, 0.8945], ["O", 0.5498, 0.3586, 0.7174], ["O", 0.3023, 0.7878, 0.9005], ["Lu", 0.0413, 0.6937, 0.6917], ["Lu", 0.564, 0.753, 0.8701], ["Lu", 0.8934, 0.3385, 0.6918], ["O", 0.7022, 0.2189, 0.72], ["Lu", 0.5189, 0.2139, 0.9333], ["O", 0.1471, 0.3386, 0.9626], ["Lu", 0.2806, 0.489, 0.6866], ["Sc", 0.7824, 0.9594, 0.6866], ["O", 0.6629, 0.8363, 0.9605], ["O", 0.6231, 0.8885, 0.8292], ["O", 0.5131, 0.0184, 0.6594], ["O", 0.8337, 0.7647, 0.8294], ["O", 0.9833, 0.9943, 0.6613], ["O", 0.2078, 0.7486, 0.7845]]}, "structure_after_r2scan": {"lattice_angstrom": [[9.228, 5.328, 0.0], [-9.228, 5.328, 0.0], [0.0, 0.0, 44.046]], "sites_fractional": [["Si", 0.0027, 0.5007, 0.6221], ["Si", 0.1711, 0.8363, 0.6225], ["Si", 0.9998, 0.9988, 0.624], ["Si", 0.1634, 0.3309, 0.6231], ["Si", 0.3358, 0.6689, 0.6223], ["Si", 0.3425, 0.1704, 0.6227], ["Si", 0.4981, 0.4995, 0.6212], ["Si", 0.6669, 0.8292, 0.6214], ["Si", 0.5044, 0.0014, 0.6215], ["Si", 0.67, 0.337, 0.6224], ["Si", 0.8349, 0.6653, 0.6228], ["Si", 0.8331, 0.1653, 0.6222], ["C", 0.1689, 0.6682, 0.6084], ["C", 0.337, 0.0013, 0.6079], ["C", 0.1692, 0.1661, 0.6097], ["C", 0.3309, 0.4992, 0.6083], ["C", 0.5018, 0.8334, 0.6077], ["C", 0.5038, 0.3362, 0.6076], ["C", 0.6679, 0.6642, 0.6078], ["C", 0.8347, 0.9995, 0.6083], ["C", 0.6692, 0.1693, 0.6082], ["C", 0.8364, 0.5008, 0.608], ["C", 0.0014, 0.8338, 0.609], ["C", 0.9993, 0.3323, 0.6082], ["Si", 0.167, 0.667, 0.5653], ["Si", 0.3338, 0.0001, 0.5652], ["Si", 0.167, 0.1663, 0.5659], ["Si", 0.3324, 0.4996, 0.5652], ["Si", 0.5, 0.8332, 0.565], ["Si", 0.5007, 0.3337, 0.565], ["Si", 0.6671, 0.6659, 0.565], ["Si", 0.8339, 1.0, 0.5653], ["Si", 0.6672, 0.1674, 0.5651], ["Si", 0.8337, 0.5, 0.5652], ["Si", 0.0001, 0.8335, 0.5656], ["Si", 0.9996, 0.333, 0.5652], ["C", 0.1667, 0.5, 0.5508], ["C", 0.3333, 0.8333, 0.5508], ["C", 0.1667, 1.0, 0.5508], ["C", 0.3333, 0.3333, 0.5508], ["C", 0.5, 0.6667, 0.5508], ["C", 0.5, 0.1667, 0.5508], ["C", 0.6667, 0.5, 0.5508], ["C", 0.8333, 0.8333, 0.5508], ["C", 0.6667, 1.0, 0.5508], ["C", 0.8333, 0.3333, 0.5508], ["C", 0.0, 0.6667, 0.5508], ["C", 0.0, 0.1667, 0.5508], ["Si", 0.1667, 0.5, 0.5078], ["Si", 0.3333, 0.8333, 0.5078], ["Si", 0.1667, 1.0, 0.5078], ["Si", 0.3333, 0.3333, 0.5078], ["Si", 0.5, 0.6667, 0.5078], ["Si", 0.5, 0.1667, 0.5078], ["Si", 0.6667, 0.5, 0.5078], ["Si", 0.8333, 0.8333, 0.5078], ["Si", 0.6667, 1.0, 0.5078], ["Si", 0.8333, 0.3333, 0.5078], ["Si", 0.0, 0.6667, 0.5078], ["Si", 0.0, 0.1667, 0.5078], ["C", 0.1667, 0.6667, 0.4935], ["C", 0.3333, 0.0, 0.4935], ["C", 0.1667, 0.1667, 0.4935], ["C", 0.3333, 0.5, 0.4935], ["C", 0.5, 0.8333, 0.4935], ["C", 0.5, 0.3333, 0.4935], ["C", 0.6667, 0.6667, 0.4935], ["C", 0.8333, 0.0, 0.4935], ["C", 0.6667, 0.1667, 0.4935], ["C", 0.8333, 0.5, 0.4935], ["C", 0.0, 0.8333, 0.4935], ["C", 0.0, 0.3333, 0.4935], ["Si", 0.1667, 0.6667, 0.4507], ["Si", 0.3333, 0.0, 0.4507], ["Si", 0.1667, 0.1667, 0.4507], ["Si", 0.3333, 0.5, 0.4507], ["Si", 0.5, 0.8333, 0.4507], ["Si", 0.5, 0.3333, 0.4507], ["Si", 0.6667, 0.6667, 0.4507], ["Si", 0.8333, 0.0, 0.4507], ["Si", 0.6667, 0.1667, 0.4507], ["Si", 0.8333, 0.5, 0.4507], ["Si", 0.0, 0.8333, 0.4507], ["Si", 0.0, 0.3333, 0.4507], ["C", 1.0, 0.5, 0.4365], ["C", 0.1667, 0.8333, 0.4365], ["C", 0.0, 0.0, 0.4365], ["C", 0.1667, 0.3333, 0.4365], ["C", 0.3333, 0.6667, 0.4365], ["C", 0.3333, 0.1667, 0.4365], ["C", 0.5, 0.5, 0.4365], ["C", 0.6667, 0.8333, 0.4365], ["C", 0.5, 1.0, 0.4365], ["C", 0.6667, 0.3333, 0.4365], ["C", 0.8333, 0.6667, 0.4365], ["C", 0.8333, 0.1667, 0.4365], ["Si", 1.0, 0.5, 0.3935], ["Si", 0.1667, 0.8333, 0.3935], ["Si", 0.0, 0.0, 0.3935], ["Si", 0.1667, 0.3333, 0.3935], ["Si", 0.3333, 0.6667, 0.3935], ["Si", 0.3333, 0.1667, 0.3935], ["Si", 0.5, 0.5, 0.3935], ["Si", 0.6667, 0.8333, 0.3935], ["Si", 0.5, 1.0, 0.3935], ["Si", 0.6667, 0.3333, 0.3935], ["Si", 0.8333, 0.6667, 0.3935], ["Si", 0.8333, 0.1667, 0.3935], ["C", 0.1667, 0.6667, 0.3792], ["C", 0.3333, 0.0, 0.3792], ["C", 0.1667, 0.1667, 0.3792], ["C", 0.3333, 0.5, 0.3792], ["C", 0.5, 0.8333, 0.3792], ["C", 0.5, 0.3333, 0.3792], ["C", 0.6667, 0.6667, 0.3792], ["C", 0.8333, 0.0, 0.3792], ["C", 0.6667, 0.1667, 0.3792], ["C", 0.8333, 0.5, 0.3792], ["C", 0.0, 0.8333, 0.3792], ["C", 0.0, 0.3333, 0.3792], ["H", 0.1667, 0.6667, 0.3549], ["H", 0.3333, 0.0, 0.3549], ["H", 0.1667, 0.1667, 0.3549], ["H", 0.3333, 0.5, 0.3549], ["H", 0.5, 0.8333, 0.3549], ["H", 0.5, 0.3333, 0.3549], ["H", 0.6667, 0.6667, 0.3549], ["H", 0.8333, 0.0, 0.3549], ["H", 0.6667, 0.1667, 0.3549], ["H", 0.8333, 0.5, 0.3549], ["H", 0.0, 0.8333, 0.3549], ["H", 0.0, 0.3333, 0.3549], ["Si", 0.9965, 0.5024, 0.0007], ["Si", 0.1663, 0.8347, 0.0006], ["Si", 0.9983, 0.9989, 0.9993], ["Si", 0.1613, 0.3312, 0.0007], ["Si", 0.3283, 0.6641, 0.9998], ["Si", 0.3329, 0.166, 0.9998], ["Si", 0.4953, 0.4966, 0.0004], ["Si", 0.6657, 0.8311, 0.9989], ["Si", 0.4991, 0.0, 0.9987], ["Si", 0.6681, 0.3371, 0.0003], ["Si", 0.8322, 0.6669, 0.9987], ["Si", 0.8284, 0.1614, 0.0002], ["C", 0.165, 0.6672, 0.0143], ["C", 0.3336, 0.0002, 0.014], ["C", 0.1655, 0.166, 0.0136], ["C", 0.3293, 0.4986, 0.0141], ["C", 0.498, 0.832, 0.0128], ["C", 0.4982, 0.3321, 0.0143], ["C", 0.6639, 0.6648, 0.0136], ["C", 0.8316, 0.9972, 0.014], ["C", 0.6645, 0.1661, 0.0137], ["C", 0.8325, 0.5021, 0.0147], ["C", 0.999, 0.8336, 0.0138], ["C", 0.9952, 0.3324, 0.014], ["Si", 0.1663, 0.6668, 0.0572], ["Si", 0.3338, 0.0002, 0.057], ["Si", 0.1665, 0.1663, 0.0569], ["Si", 0.3327, 0.4999, 0.0571], ["Si", 0.4997, 0.8331, 0.0565], ["Si", 0.4996, 0.3329, 0.0571], ["Si", 0.6663, 0.6664, 0.0566], ["Si", 0.833, 0.9991, 0.0569], ["Si", 0.666, 0.1663, 0.0568], ["Si", 0.8332, 0.5006, 0.0572], ["Si", 0.9995, 0.8332, 0.0568], ["Si", 0.9987, 0.3331, 0.0571], ["C", 0.1667, 0.5, 0.0713], ["C", 0.3333, 0.8333, 0.0713], ["C", 0.1667, 1.0, 0.0713], ["C", 0.3333, 0.3333, 0.0713], ["C", 0.5, 0.6667, 0.0713], ["C", 0.5, 0.1667, 0.0713], ["C", 0.6667, 0.5, 0.0713], ["C", 0.8333, 0.8333, 0.0713], ["C", 0.6667, 1.0, 0.0713], ["C", 0.8333, 0.3333, 0.0713], ["C", 0.0, 0.6667, 0.0713], ["C", 0.0, 0.1667, 0.0713], ["Si", 0.1667, 0.5, 0.1143], ["Si", 0.3333, 0.8333, 0.1143], ["Si", 0.1667, 1.0, 0.1143], ["Si", 0.3333, 0.3333, 0.1143], ["Si", 0.5, 0.6667, 0.1143], ["Si", 0.5, 0.1667, 0.1143], ["Si", 0.6667, 0.5, 0.1143], ["Si", 0.8333, 0.8333, 0.1143], ["Si", 0.6667, 1.0, 0.1143], ["Si", 0.8333, 0.3333, 0.1143], ["Si", 0.0, 0.6667, 0.1143], ["Si", 0.0, 0.1667, 0.1143], ["C", 0.1667, 0.6667, 0.1286], ["C", 0.3333, 0.0, 0.1286], ["C", 0.1667, 0.1667, 0.1286], ["C", 0.3333, 0.5, 0.1286], ["C", 0.5, 0.8333, 0.1286], ["C", 0.5, 0.3333, 0.1286], ["C", 0.6667, 0.6667, 0.1286], ["C", 0.8333, 0.0, 0.1286], ["C", 0.6667, 0.1667, 0.1286], ["C", 0.8333, 0.5, 0.1286], ["C", 0.0, 0.8333, 0.1286], ["C", 0.0, 0.3333, 0.1286], ["Si", 0.1667, 0.6667, 0.1715], ["Si", 0.3333, 0.0, 0.1715], ["Si", 0.1667, 0.1667, 0.1715], ["Si", 0.3333, 0.5, 0.1715], ["Si", 0.5, 0.8333, 0.1715], ["Si", 0.5, 0.3333, 0.1715], ["Si", 0.6667, 0.6667, 0.1715], ["Si", 0.8333, 0.0, 0.1715], ["Si", 0.6667, 0.1667, 0.1715], ["Si", 0.8333, 0.5, 0.1715], ["Si", 0.0, 0.8333, 0.1715], ["Si", 0.0, 0.3333, 0.1715], ["C", 1.0, 0.5, 0.1857], ["C", 0.1667, 0.8333, 0.1857], ["C", 0.0, 0.0, 0.1857], ["C", 0.1667, 0.3333, 0.1857], ["C", 0.3333, 0.6667, 0.1857], ["C", 0.3333, 0.1667, 0.1857], ["C", 0.5, 0.5, 0.1857], ["C", 0.6667, 0.8333, 0.1857], ["C", 0.5, 1.0, 0.1857], ["C", 0.6667, 0.3333, 0.1857], ["C", 0.8333, 0.6667, 0.1857], ["C", 0.8333, 0.1667, 0.1857], ["Si", 1.0, 0.5, 0.2287], ["Si", 0.1667, 0.8333, 0.2287], ["Si", 0.0, 0.0, 0.2287], ["Si", 0.1667, 0.3333, 0.2287], ["Si", 0.3333, 0.6667, 0.2287], ["Si", 0.3333, 0.1667, 0.2287], ["Si", 0.5, 0.5, 0.2287], ["Si", 0.6667, 0.8333, 0.2287], ["Si", 0.5, 1.0, 0.2287], ["Si", 0.6667, 0.3333, 0.2287], ["Si", 0.8333, 0.6667, 0.2287], ["Si", 0.8333, 0.1667, 0.2287], ["C", 0.1667, 0.6667, 0.243], ["C", 0.3333, 0.0, 0.243], ["C", 0.1667, 0.1667, 0.243], ["C", 0.3333, 0.5, 0.243], ["C", 0.5, 0.8333, 0.243], ["C", 0.5, 0.3333, 0.243], ["C", 0.6667, 0.6667, 0.243], ["C", 0.8333, 0.0, 0.243], ["C", 0.6667, 0.1667, 0.243], ["C", 0.8333, 0.5, 0.243], ["C", 0.0, 0.8333, 0.243], ["C", 0.0, 0.3333, 0.243], ["H", 0.1667, 0.6667, 0.2673], ["H", 0.3333, 0.0, 0.2673], ["H", 0.1667, 0.1667, 0.2673], ["H", 0.3333, 0.5, 0.2673], ["H", 0.5, 0.8333, 0.2673], ["H", 0.5, 0.3333, 0.2673], ["H", 0.6667, 0.6667, 0.2673], ["H", 0.8333, 0.0, 0.2673], ["H", 0.6667, 0.1667, 0.2673], ["H", 0.8333, 0.5, 0.2673], ["H", 0.0, 0.8333, 0.2673], ["H", 0.0, 0.3333, 0.2673], ["O", 0.8292, 0.1531, 0.9628], ["Sc", 0.5739, 0.1752, 0.6904], ["O", 0.8308, 0.668, 0.9621], ["O", 0.0873, 0.7892, 0.9046], ["O", 0.1299, 0.9034, 0.8436], ["O", 0.353, 0.6418, 0.8445], ["O", 0.3161, 0.6579, 0.9618], ["Sc", 0.2918, 0.9123, 0.872], ["Lu", 0.1957, 0.0829, 0.8071], ["O", 0.6723, 0.3448, 0.6601], ["Sc", 0.8167, 0.8953, 0.8113], ["Sc", 0.4304, 0.792, 0.8093], ["Lu", 0.1004, 0.2103, 0.878], ["O", 0.0015, 0.0006, 0.9618], ["O", 0.5815, 0.2811, 0.8365], ["O", 0.7424, 0.847, 0.7698], ["O", 0.9095, 0.0537, 0.7263], ["O", 0.0069, 0.5036, 0.6596], ["O", 0.8687, 0.5094, 0.7944], ["O", 0.9306, 0.4983, 0.7204], ["O", 0.2733, 0.7161, 0.7224], ["Lu", 0.9336, 0.8729, 0.7433], ["O", 0.5, 0.9433, 0.775], ["Sc", 0.5379, 0.1166, 0.8065], ["O", 0.3343, 0.1573, 0.962], ["O", 0.4139, 0.95, 0.8344], ["O", 0.0937, 0.8554, 0.7184], ["Sc", 0.9803, 0.3306, 0.9407], ["Lu", 0.0866, 0.2292, 0.7551], ["O", 0.0861, 0.4019, 0.7842], ["Lu", 0.6439, 0.5111, 0.6895], ["O", 0.6515, 0.9134, 0.8991], ["Sc", 0.216, 0.5741, 0.7572], ["O", 0.5892, 0.3736, 0.9052], ["O", 0.0236, 0.5774, 0.8476], ["O", 0.365, 0.1757, 0.6595], ["O", 0.4821, 0.6226, 0.9127], ["Lu", 0.6606, 0.5684, 0.9308], ["Sc", 0.4092, 0.2872, 0.7491], ["Lu", 0.0393, 0.719, 0.8107], ["Lu", 0.6775, 0.4963, 0.8198], ["O", 0.1762, 0.8422, 0.6599], ["O", 0.6679, 0.8211, 0.658], ["O", 0.4559, 0.4877, 0.7204], ["O", 0.7471, 0.2138, 0.7861], ["O", 0.2864, 0.3117, 0.9035], ["O", 0.0063, 0.9911, 0.8962], ["O", 0.3551, 0.0838, 0.898], ["Sc", 0.4451, 0.3037, 0.8717], ["O", 0.1021, 0.3713, 0.8476], ["O", 0.1399, 0.4915, 0.9136], ["Lu", 0.699, 0.0251, 0.7508], ["O", 0.6706, 0.3469, 0.9635], ["O", 0.3415, 0.674, 0.66], ["O", 0.1408, 0.4034, 0.7227], ["Lu", 0.9348, 0.3694, 0.8167], ["Sc", 0.3159, 0.4628, 0.9339], ["Lu", 0.7643, 0.3871, 0.7517], ["Sc", 0.1471, 0.6764, 0.9346], ["O", 0.3995, 0.6122, 0.781], ["O", 0.8351, 0.6551, 0.6603], ["O", 0.1497, 0.3311, 0.6605], ["O", 0.5015, 0.0022, 0.9608], ["Sc", 0.1767, 0.5663, 0.8704], ["O", 0.2606, 0.2282, 0.844], ["O", 0.9908, 0.0826, 0.7977], ["Lu", 0.1957, 0.0388, 0.688], ["O", 0.2194, 0.1644, 0.728], ["O", 0.4803, 0.4865, 0.9633], ["O", 0.2777, 0.2961, 0.7818], ["O", 0.1725, 0.8384, 0.963], ["O", 0.7712, 0.6746, 0.724], ["Lu", 0.8367, 0.9922, 0.9276], ["O", 0.8311, 0.1583, 0.6601], ["O", 0.3942, 0.0148, 0.7106], ["O", 0.5078, 0.4986, 0.846], ["Lu", 0.4927, 0.8222, 0.9323], ["O", 0.0001, 0.5102, 0.963], ["Sc", 0.4186, 0.8465, 0.6911], ["Lu", 0.1579, 0.9931, 0.9321], ["O", 0.5972, 0.4618, 0.7751], ["O", 0.605, 0.8906, 0.7121], ["Lu", 0.3026, 0.4363, 0.8198], ["O", 0.4867, 0.4978, 0.6585], ["Lu", 0.2801, 0.9035, 0.7522], ["Sc", 0.9526, 0.8006, 0.875], ["O", 0.3854, 0.1175, 0.7787], ["O", 0.9325, 0.2, 0.9061], ["Lu", 0.5829, 0.6346, 0.754], ["O", 0.0807, 0.8874, 0.7781], ["O", 0.7565, 0.7067, 0.8918], ["O", 0.5828, 0.3269, 0.7204], ["O", 0.3136, 0.7695, 0.8996], ["Lu", 0.0097, 0.674, 0.6892], ["Lu", 0.5777, 0.7194, 0.8697], ["Lu", 0.9543, 0.3383, 0.6931], ["O", 0.7477, 0.2042, 0.719], ["Lu", 0.5169, 0.191, 0.9352], ["O", 0.1496, 0.3318, 0.9633], ["Lu", 0.3134, 0.492, 0.6872], ["Sc", 0.7958, 0.9777, 0.6838], ["O", 0.6675, 0.8345, 0.9614], ["O", 0.6347, 0.8577, 0.8286], ["O", 0.5174, 0.0067, 0.6587], ["O", 0.8394, 0.7315, 0.8289], ["O", 0.9945, 0.997, 0.662], ["O", 0.2173, 0.7241, 0.786]]}, "definitions": "The barrier for holes is the channel's valence edge less the insulator's, and that for electrons is the insulator's conduction edge less the channel's. By our own rule, the glass's valence edge passes over one filled level for every 20 anions, which in oxides usually puts it 0.2 to 0.7 eV under the highest, and with nitrogen can put it further. Its conduction edge passes over up to as many empty levels that are spread over fewer than ten atoms.", "run_times": ["r²SCAN and HSE06 on the channel's crystal (8 atoms): 8 s on 16 vCPUs (Intel Xeon).", "melt, quench and vibrations of the glass with PET-MAD, 6 runs (100 atoms): 1,513 to 2,542 s each on 4 vCPUs (AMD EPYC).", "r²SCAN relaxation of the glass in the DFT code, 6 runs (100 atoms): 186 to 622 s each on 16 vCPUs (AMD EPYC, Intel Xeon).", "levels of the glass in the DFT code, once with HSE06 and twice with dielectric-dependent PBE0, 6 runs (100 atoms): 403 to 623 s each on 16 vCPUs (AMD EPYC).", "melt and quench of the insulator on the channel with PET-MAD, 10 runs (275 atoms): 1,389 to 2,913 s each on 16 vCPUs (AMD EPYC).", "r²SCAN relaxation of the stack in the DFT code, 10 runs (371 atoms): 199 to 428 s each on 16 vCPUs (AMD EPYC, Intel Xeon)."]}